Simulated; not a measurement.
{"formula": "Na3ScF6", "space_group": "P2_1/c", "property": "point defect", "of": {"defect": "interstitial H"}, "method": {"name": "HSE06 supercell at one k-point, with the atoms held where r²SCAN left them after a search in PBEsol, and corrected for its size", "program": "VASP 6.6.1, with our DFT code for the band gap and the permittivities, and pydefect 0.10.1 for the correction", "known_error": "Hydrogen's levels were 0.09 eV from measured ones on average in eight semiconductors, though in wide gaps it came out deep where a shallow state is also seen."}, "notes": ["Charges from +1 to −1 were calculated, in a supercell of 80 atoms whose images lie 11.1 Å apart. There, at one mean-value k-point, away from Γ, VASP relaxed eleven defect structures with PBEsol, and then, with r²SCAN, the best at each charge that the defect held. A relaxation stops, often at its first step in the second functional, once it is predicted to gain under 4 meV more in the first or 8 meV in the second, and that gain is counted. One that runs out of steps may have up to 50 meV left. The size correction (after Kumagai and Oba) uses a static permittivity of 7 to 67 by axis.", "Only its likeliest places were calculated, so a lower one may have been missed. Only the nearest neighbours are listed, so longer bonds may be left out.", "The remaining notes are on the crystal's structure and ground state.", "The gap of a halide in r²SCAN is typically 25 to 35% too narrow, by our tests."], "caution": "Some of these results are doubtful; see the notes after them.", "structure": {"cell": {"a": 5.536, "b": 5.792, "c": 9.666, "beta": 123.73}, "sites": [["Na", "2a", 0, 0, 0], ["Na", "4e", 0.221, 0.0596, 0.7399], ["Sc", "2d", 0.5, 0, 0.5], ["F", "4e", 0.1474, 0.1792, 0.4455], ["F", "4e", 0.2483, 0.7137, 0.4198], ["F", "4e", 0.3966, 0.0682, 0.2681]], "relaxed_in": "r²SCAN", "starting_structure": "a measured one from the Crystallography Open Database"}, "values": {"host_band_gap_eV": 9.33, "stable_charges": [1, -1], "transition_levels": [{"charges": "+1/-1", "above_valence_band_eV": 6.56, "below_conduction_band_eV": 2.77}]}, "ground_state": {"method": "r²SCAN", "program": "our DFT code", "energy_above_hull_meV_per_atom": 0, "magnetic_order": "none"}, "notes_on_the_results": {"notes": ["VASP then ran HSE06 on three of the defect's structures and on the perfect cell, with the atoms held. Those are the states that were stable in r²SCAN or might become so, and the hybrid hasn't tested any other charge. The valence-band top is the perfect cell's highest level, moved by r²SCAN's step from its k-point to the true top, and the gap of 9.3 eV is HSE06's by our DFT code.", "As the Fermi level rises through the gap, the defect's charge goes from +1 to −1. (+1/−1) lies 6.56 eV above the valence-band top and 2.77 eV below the conduction-band bottom. It takes more than one electron at once (negative U), and there the charge 0 lies 1.02 eV higher.", "Counting from the valence-band top, the study from r²SCAN's energies, in the same gap, has (+1/−1) at 6.39 eV.", "At a charge of +1, it has 2 F at 1.15 Å. At a charge of −1, it has 1 Sc at 1.90 Å, 2 Na at 2.13 to 2.24 Å and 1 F at 2.28 Å, and one F atom has moved 0.8 Å away from it.", "HSE06 often makes so wide a gap too narrow, by a few tenths of an eV or, in the widest, by over 2 eV, so levels may lie further from one edge or both than is given, and one just inside the true gap may be missed."]}, "run_times": {"this_property": ["Our DFT code, r²SCAN single point (20 atoms, 36 k-points): 8 s on 4 vCPUs (AMD EPYC).", "Our DFT code, HSE06 single point with band energies (20 atoms, 24 k-points, bands at 8 k-points): 95 s on 16 vCPUs (AMD EPYC).", "Our DFT code, r²SCAN single point with band energies (20 atoms, 72 k-points, bands at 4 k-points): 17 s on 4 vCPUs (AMD EPYC).", "Our DFT code, r²SCAN DFPT Γ-point phonons, permittivity and Born charges with their ground state (20 atoms, 36 k-points, further k-points of its own for the field's response): 33 s on 16 vCPUs (AMD EPYC).", "pydefect, finite-size charge corrections, 13 runs: 2 to 3 s each on 4 vCPUs, summing to 30 s.", "Its runs, timed or not, include those on the perfect crystal, and the semilocal search for the defect's structures."]}}